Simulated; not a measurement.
{"formula": "CuAlSe2", "space_group": "I-42d", "property": "point defect", "of": {"defect": "Cu on Al's site"}, "method": {"name": "HSE06 supercell at one k-point, with the atoms held where r²SCAN left them after a search in PBEsol, and corrected for its size", "program": "VASP 6.6.1, with our DFT code for the band gap and the permittivities, and pydefect 0.10.1 for the correction", "known_error": "This sort of defect wasn't checked systematically, but donors' levels deeper than 0.1 eV were 0.3 eV from measured ones on average, and anion vacancies' 0.5 eV."}, "notes": ["Charges from +2 to −4 were calculated, in a supercell of 48 atoms whose images lie 10.4 Å apart. There, at one k-point, VASP relaxed 20 defect structures with PBEsol, and then, with r²SCAN, the best at each charge that the defect held. A relaxation stops, often at its first step in the second functional, once it is predicted to gain under 4 meV more in the first or 8 meV in the second, and that gain is counted. One that runs out of steps may have up to 50 meV left. The size correction (after Kumagai and Oba) uses a static permittivity of 8.8 to 9.0 by axis.", "Where Cu has a partly filled d or f shell, its levels are less sure, since its structures and spins are r²SCAN's, and a hybrid too can misplace such a shell.", "Each charge's spin was chosen in PBEsol, at a k-point that splits degenerate levels, so a higher one may be the true one. Only the nearest neighbours are listed, so longer bonds may be left out.", "The remaining notes are on the crystal's structure and ground state.", "r²SCAN puts Cu's and Ag's filled d levels too high, so such a compound's gap is typically 0.6 to 1.1 eV too narrow, and can close."], "values": {"host_band_gap_eV": 2.28, "stable_charges": [0, -1, -2], "transition_levels": [{"charges": "0/-1", "above_valence_band_eV": 0.45, "below_conduction_band_eV": 1.83}, {"charges": "-1/-2", "above_valence_band_eV": 1.15, "below_conduction_band_eV": 1.13}]}, "structure": {"cell": {"a": 5.595, "c": 11.046}, "sites": [["Cu", "4a", 0, 0, 0], ["Al", "4b", 0, 0, 0.5], ["Se", "8d", 0.2526, 0.25, 0.125]], "relaxed_in": "r²SCAN", "starting_structure": "a measured one from the Crystallography Open Database"}, "ground_state": {"method": "r²SCAN", "program": "our DFT code", "energy_above_hull_meV_per_atom": 0, "magnetic_order": "none"}, "notes_on_the_results": {"notes": ["VASP then ran HSE06 on five of the defect's structures and on the perfect cell, with the atoms held. Those are the states that were stable in r²SCAN or might become so, and the hybrid hasn't tested any other charge. The valence-band top is the perfect cell's highest level, moved by r²SCAN's step from its k-point to the true top, and the gap of 2.3 eV is HSE06's by our DFT code.", "As the Fermi level rises through the gap, the defect's charge goes from 0 to −1, then −2. (0/−1) lies 0.45 eV above the valence-band top and 1.83 eV below the conduction-band bottom. (−1/−2) lies 1.15 eV above the valence-band top and 1.13 eV below the conduction-band bottom. No positive state was found to be stable in the gap (though the crossing (+1/0) lies only 0.07 eV inside the valence band).", "Counting from the valence-band top, the study from r²SCAN's energies, in the same gap, has (0/−1) at 0.96 eV; (−1/−2) at 1.53 eV. Not all of that study's levels are settled.", "At a charge of −2, it has 4 Se at 2.40 Å, where Al had 4 Se at 2.40 Å. At a charge of −1, with one unpaired electron and 43% of the atoms' spin on one Cu and one Se, it has 4 Se at 2.39 to 2.42 Å, where Al had 4 Se at 2.40 Å. At a charge of 0, with two unpaired electrons and 39% of the atoms' spin on one Cu and three Se, it has 4 Se at 2.40 Å, where Al had 4 Se at 2.40 Å."]}, "run_times": {"this_property": ["Our DFT code, r²SCAN single point (8 atoms, 75 k-points): 9 s on 4 vCPUs (Intel Xeon).", "Our DFT code, HSE06 single point with band energies (8 atoms, 75 k-points, bands at 1 k-point): 74 s on 16 vCPUs (Intel Xeon).", "Our DFT code, r²SCAN single point with band energies (8 atoms, 147 k-points, bands at 4 k-points): 14 s on 4 vCPUs (Intel Xeon).", "Our DFT code, r²SCAN DFPT Γ-point phonons, permittivity and Born charges with their ground state (8 atoms, 5×5×5 k-mesh, 6×6×6 k-mesh for the field's response in a reduced basis): 4.8 min on 16 vCPUs (Intel Xeon).", "pydefect, finite-size charge corrections, 29 runs: 2 to 4 s each on 4 vCPUs, summing to 70 s.", "Its runs, timed or not, include those on the perfect crystal, and the semilocal search for the defect's structures."]}}